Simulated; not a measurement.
{"material": "monolayer GeSe on Cd(0001)", "family": "contacts to monolayer semiconductors", "design": {"channel": "GeSe", "contact": "Cd", "face": null}, "system": "monolayer GeSe on Cd(0001)", "channel": "GeSe", "contact": "Cd", "contact_structure": "hcp", "contact_face": "(0001)", "method": "One unstrained sheet on a slab of the contact, relaxed in r²SCAN+rVV10 by our DFT code, with 0.1 eV of Gaussian smearing, from a structure that the learned potential PET-MAD had chosen and relaxed. The free sheet's HSE06 band edges, with spin–orbit shifts from r²SCAN in VASP, are placed by the electrostatic potential at the sheet's innermost atoms. The values are the cells' weighted mean.", "check_against_measurements": {"summary": "Against published spectra of 18 monolayers on clean conductors (such as those of Bruix et al.), hole barriers were 0.20 eV off (root mean square, and 0.64 at worst), and the change from one channel to another 0.13 eV off, while three monolayer transistors' electron barriers (Xing et al. and Liu et al.) were 0.16 to 0.63 eV under the calculated ones. The change from one contact to another is much less sure: in those spectra it was 0.23 eV off, no better than predicting no change (0.20), and in devices, mostly of thicker flakes that were calculated as one sheet, it was 0.34 eV off against 0.42, a gain that rests on one laboratory's series, with only 5 of 14 large calculated changes measured at half their size or more. One more measured contact gave no result, as its relaxation didn't settle. A later comparison, with one spectrum each of MoSSe, WSSe, PtTe₂, phosphorene, arsenene and PbI₂ (such as that of Sakano et al.), was worse: their hole barriers were 0.38 eV off (0.73 for phosphorene), and a change of channel 0.41 eV, against 0.73 for predicting none. Beyond those, only the dichalcogenides of Mo and W, PtSe₂, InSe and GaSe were compared. The other properties, the metallic compounds and most of the other contacts weren't.", "properties": {"electron barrier": {"bar": "missed, with an error of 0.23 eV in a change of contact in spectra, against 0.20 for predicting no change, though it met the bar in devices and, over all the spectra, for a change of channel", "least_change_taken_as_resolved": "0.45 eV"}, "hole barrier": {"bar": "missed, with an error of 0.23 eV in a change of contact in spectra, against 0.20 for predicting no change, though it met the bar in devices and, over all the spectra, for a change of channel", "least_change_taken_as_resolved": "0.45 eV"}}, "failed": {"a barrier's change between two contacts, against spectra": "an error in a change of 0.23 eV, against a bar of 0.40 and 0.20 for predicting no change, though it beat that against devices"}}, "limits": "This is an ideal, clean and static contact to an undoped sheet, unlike a metal that is evaporated straight onto one. The free sheet's edges are moved rigidly, which leaves out the contact's screening of the gap and the mixing of their states. Barriers read from transistors can be far lower. Only pure Fe, Co and Ni have spin, and no charge density wave is looked for, though a contact's free top layer can relax into one. The sheet can shift one thin slab's work function by up to about 0.3 eV.", "definitions": "The electron barrier is the sheet's conduction edge less the Fermi level, and the hole barrier the Fermi level less its valence edge. The spacing is between the two facing planes of atoms. The work of separation parts the two without letting either relax.", "free_sheet": {"structure": "puckered", "lattice_A": [3.768, 4.628], "ionisation_energy_eV": 5.114, "electron_affinity_eV": 3.244}, "values": {"electron_barrier_eV": 0.662, "hole_barrier_eV": 1.209, "work_function_of_slab_underside_eV": 3.899, "vacuum_level_change_on_adding_sheet_eV": 0.16, "rigid_work_of_separation_J_per_m2": 0.54, "spacing_between_outer_planes_A": 3.189}, "cells": [{"contact_thickness": "4 planes", "contact_strains": [0.028, -0.0334], "area_A2": 104.64, "weight": 0.5, "values": {"electron_barrier_eV": 0.632, "hole_barrier_eV": 1.238, "work_function_of_slab_underside_eV": 3.9, "vacuum_level_change_on_adding_sheet_eV": 0.113, "rigid_work_of_separation_J_per_m2": 0.527, "spacing_between_outer_planes_A": 3.193}, "largest_force_eV_per_A": 0.023, "structure_from_learned_potential": {"cell_A": [[7.537, 0.0, 0.0], [0.0, 13.884, 0.0], [0.0, 0.0, 28.586]], "symbols": ["Ge", "Ge", "Se", "Se", "Ge", "Ge", "Se", "Se", "Ge", "Ge", "Se", "Se", "Ge", "Ge", "Se", "Se", "Ge", "Ge", "Se", "Se", "Ge", "Ge", "Se", "Se", "Cd", "Cd", "Cd", "Cd", "Cd", "Cd", "Cd", "Cd", "Cd", "Cd", "Cd", "Cd", "Cd", "Cd", "Cd", "Cd", "Cd", "Cd", "Cd", "Cd", "Cd", "Cd", "Cd", "Cd", "Cd", "Cd", "Cd", "Cd", "Cd", "Cd", "Cd", "Cd", "Cd", "Cd", "Cd", "Cd", "Cd", "Cd", "Cd", "Cd", "Cd", "Cd", "Cd", "Cd", "Cd", "Cd", "Cd", "Cd", "Cd", "Cd", "Cd", "Cd", "Cd", "Cd", "Cd", "Cd"], "positions_A": [[4.561, 5.319, 18.89], [6.445, 7.588, 21.576], [4.561, 5.885, 21.376], [6.438, 8.164, 19.077], [4.543, 9.853, 18.879], [6.434, 12.245, 21.538], [4.552, 10.528, 21.321], [6.447, 12.79, 19.038], [4.585, 14.506, 18.836], [6.45, 16.842, 21.552], [4.572, 15.134, 21.295], [6.447, 17.455, 19.063], [8.344, 5.244, 18.898], [10.21, 7.6, 21.586], [8.334, 5.88, 21.347], [10.195, 8.157, 19.093], [8.312, 9.895, 18.876], [10.205, 12.243, 21.516], [8.322, 10.533, 21.339], [10.212, 12.818, 19.008], [8.325, 14.549, 18.845], [10.224, 16.841, 21.547], [8.337, 15.132, 21.329], [10.226, 17.441, 19.056], [5.333, 2.0, 16.185], [2.682, 1.038, 15.57], [-0.022, 0.056, 15.716], [5.882, 4.978, 15.569], [3.184, 3.979, 15.702], [0.472, 2.998, 15.6], [6.425, 7.953, 15.807], [3.722, 6.947, 15.841], [1.018, 5.977, 16.115], [7.009, 10.946, 15.818], [4.294, 9.977, 15.944], [1.603, 8.942, 15.547], [4.84, 12.914, 15.511], [2.154, 11.958, 15.889], [3.768, 2.314, 12.797], [1.077, 1.322, 12.797], [5.922, 0.331, 12.797], [4.307, 5.289, 12.797], [1.615, 4.297, 12.797], [6.46, 3.306, 12.797], [4.845, 8.264, 12.797], [2.153, 7.272, 12.797], [6.998, 6.281, 12.797], [5.383, 11.239, 12.797], [2.692, 10.247, 12.797], [0.0, 9.256, 12.797], [3.23, 13.222, 12.797], [0.538, 12.231, 12.797], [5.383, 1.983, 9.918], [2.692, 0.992, 9.918], [0.0, 0.0, 9.918], [5.922, 4.958, 9.918], [3.23, 3.967, 9.918], [0.538, 2.975, 9.918], [6.46, 7.934, 9.918], [3.768, 6.942, 9.918], [1.077, 5.95, 9.918], [6.998, 10.908, 9.918], [4.307, 9.917, 9.918], [1.615, 8.925, 9.918], [4.845, 12.892, 9.918], [2.153, 11.9, 9.918], [3.768, 2.314, 7.0], [1.077, 1.322, 7.0], [5.922, 0.331, 7.0], [4.307, 5.289, 7.0], [1.615, 4.297, 7.0], [6.46, 3.306, 7.0], [4.845, 8.264, 7.0], [2.153, 7.272, 7.0], [6.998, 6.281, 7.0], [5.383, 11.239, 7.0], [2.692, 10.247, 7.0], [0.0, 9.256, 7.0], [3.23, 13.222, 7.0], [0.538, 12.231, 7.0]]}, "structure_after_dft": {"cell_A": [[7.537, 0.0, 0.0], [0.0, 13.884, 0.0], [0.0, 0.0, 28.586]], "symbols": ["Ge", "Ge", "Se", "Se", "Ge", "Ge", "Se", "Se", "Ge", "Ge", "Se", "Se", "Ge", "Ge", "Se", "Se", "Ge", "Ge", "Se", "Se", "Ge", "Ge", "Se", "Se", "Cd", "Cd", "Cd", "Cd", "Cd", "Cd", "Cd", "Cd", "Cd", "Cd", "Cd", "Cd", "Cd", "Cd", "Cd", "Cd", "Cd", "Cd", "Cd", "Cd", "Cd", "Cd", "Cd", "Cd", "Cd", "Cd", "Cd", "Cd", "Cd", "Cd", "Cd", "Cd", "Cd", "Cd", "Cd", "Cd", "Cd", "Cd", "Cd", "Cd", "Cd", "Cd", "Cd", "Cd", "Cd", "Cd", "Cd", "Cd", "Cd", "Cd", "Cd", "Cd", "Cd", "Cd", "Cd", "Cd"], "positions_A": [[4.583, 5.309, 18.766], [6.462, 7.582, 21.416], [4.578, 5.876, 21.274], [6.453, 8.149, 18.917], [4.556, 9.861, 18.735], [6.437, 12.23, 21.392], [4.561, 10.505, 21.216], [6.448, 12.774, 18.9], [4.586, 14.536, 18.73], [6.468, 16.856, 21.394], [4.576, 15.136, 21.226], [6.468, 17.434, 18.903], [8.362, 5.263, 18.735], [10.222, 7.594, 21.428], [8.346, 5.872, 21.226], [10.208, 8.148, 18.941], [8.327, 9.908, 18.768], [10.218, 12.226, 21.38], [8.328, 10.512, 21.256], [10.225, 12.783, 18.882], [8.337, 14.524, 18.726], [10.232, 16.848, 21.391], [8.347, 15.134, 21.228], [10.245, 17.428, 18.893], [5.368, 1.991, 15.762], [2.686, 1.011, 15.516], [-0.002, 0.022, 15.597], [5.903, 4.978, 15.528], [3.208, 3.967, 15.647], [0.516, 2.991, 15.53], [6.448, 7.951, 15.74], [3.752, 6.955, 15.64], [1.059, 5.971, 15.801], [7.012, 10.93, 15.605], [4.309, 9.955, 15.703], [1.614, 8.938, 15.533], [4.848, 12.899, 15.502], [2.157, 11.932, 15.742], [3.768, 2.314, 12.803], [1.077, 1.322, 12.803], [5.922, 0.331, 12.803], [4.307, 5.289, 12.803], [1.615, 4.297, 12.803], [6.46, 3.306, 12.803], [4.845, 8.264, 12.803], [2.153, 7.272, 12.803], [6.998, 6.281, 12.803], [5.383, 11.239, 12.803], [2.692, 10.247, 12.803], [0.0, 9.256, 12.803], [3.23, 13.222, 12.803], [0.538, 12.231, 12.803], [5.383, 1.983, 10.045], [2.692, 0.992, 10.045], [0.0, 0.0, 10.045], [5.922, 4.958, 10.045], [3.23, 3.967, 10.045], [0.538, 2.975, 10.045], [6.46, 7.934, 10.045], [3.768, 6.942, 10.045], [1.077, 5.95, 10.045], [6.998, 10.908, 10.045], [4.307, 9.917, 10.045], [1.615, 8.925, 10.045], [4.845, 12.892, 10.045], [2.153, 11.9, 10.045], [3.768, 2.314, 7.236], [1.077, 1.322, 7.236], [5.922, 0.331, 7.236], [4.307, 5.289, 7.236], [1.615, 4.297, 7.236], [6.46, 3.306, 7.236], [4.845, 8.264, 7.236], [2.153, 7.272, 7.236], [6.998, 6.281, 7.236], [5.383, 11.239, 7.236], [2.692, 10.247, 7.236], [0.0, 9.256, 7.236], [3.23, 13.222, 7.236], [0.538, 12.231, 7.236]]}}, {"contact_thickness": "5 planes", "contact_strains": [0.028, -0.0334], "area_A2": 104.64, "weight": 0.5, "values": {"electron_barrier_eV": 0.691, "hole_barrier_eV": 1.179, "work_function_of_slab_underside_eV": 3.898, "vacuum_level_change_on_adding_sheet_eV": 0.207, "rigid_work_of_separation_J_per_m2": 0.553, "spacing_between_outer_planes_A": 3.186}, "largest_force_eV_per_A": 0.016, "structure_from_learned_potential": {"cell_A": [[7.537, 0.0, 0.0], [0.0, 13.884, 0.0], [0.0, 0.0, 31.487]], "symbols": ["Ge", "Ge", "Se", "Se", "Ge", "Ge", "Se", "Se", "Ge", "Ge", "Se", "Se", "Ge", "Ge", "Se", "Se", "Ge", "Ge", "Se", "Se", "Ge", "Ge", "Se", "Se", "Cd", "Cd", "Cd", "Cd", "Cd", "Cd", "Cd", "Cd", "Cd", "Cd", "Cd", "Cd", "Cd", "Cd", "Cd", "Cd", "Cd", "Cd", "Cd", "Cd", "Cd", "Cd", "Cd", "Cd", "Cd", "Cd", "Cd", "Cd", "Cd", "Cd", "Cd", "Cd", "Cd", "Cd", "Cd", "Cd", "Cd", "Cd", "Cd", "Cd", "Cd", "Cd", "Cd", "Cd", "Cd", "Cd", "Cd", "Cd", "Cd", "Cd", "Cd", "Cd", "Cd", "Cd", "Cd", "Cd", "Cd", "Cd", "Cd", "Cd", "Cd", "Cd", "Cd", "Cd", "Cd", "Cd", "Cd", "Cd", "Cd", "Cd"], "positions_A": [[4.546, 5.325, 21.79], [6.431, 7.591, 24.477], [4.548, 5.885, 24.279], [6.425, 8.161, 21.975], [4.532, 9.852, 21.771], [6.425, 12.248, 24.431], [4.542, 10.533, 24.214], [6.439, 12.791, 21.93], [4.576, 14.504, 21.73], [6.438, 16.841, 24.448], [4.559, 15.136, 24.188], [6.433, 17.462, 21.96], [8.332, 5.251, 21.793], [10.197, 7.601, 24.487], [8.32, 5.883, 24.248], [10.184, 8.157, 21.991], [8.299, 9.892, 21.769], [10.195, 12.247, 24.407], [8.312, 10.536, 24.232], [10.201, 12.82, 21.896], [8.314, 14.554, 21.734], [10.209, 16.841, 24.442], [8.325, 15.131, 24.221], [10.213, 17.444, 21.951], [5.332, 1.992, 19.109], [2.684, 1.028, 18.471], [-0.023, 0.051, 18.62], [5.878, 4.966, 18.484], [3.184, 3.966, 18.616], [0.471, 2.988, 18.509], [6.425, 7.945, 18.705], [3.721, 6.938, 18.747], [1.017, 5.967, 18.996], [7.009, 10.938, 18.727], [4.294, 9.967, 18.842], [1.603, 8.937, 18.47], [4.842, 12.904, 18.42], [2.154, 11.951, 18.786], [3.768, 2.314, 15.707], [1.077, 1.322, 15.707], [5.922, 0.331, 15.707], [4.307, 5.289, 15.707], [1.615, 4.297, 15.707], [6.46, 3.306, 15.707], [4.845, 8.264, 15.707], [2.153, 7.272, 15.707], [6.998, 6.281, 15.707], [5.383, 11.239, 15.707], [2.692, 10.247, 15.707], [0.0, 9.256, 15.707], [3.23, 13.222, 15.707], [0.538, 12.231, 15.707], [5.383, 1.983, 12.81], [2.692, 0.992, 12.81], [0.0, 0.0, 12.81], [5.922, 4.958, 12.81], [3.23, 3.967, 12.81], [0.538, 2.975, 12.81], [6.46, 7.934, 12.81], [3.768, 6.942, 12.81], [1.077, 5.95, 12.81], [6.998, 10.908, 12.81], [4.307, 9.917, 12.81], [1.615, 8.925, 12.81], [4.845, 12.892, 12.81], [2.153, 11.9, 12.81], [3.768, 2.314, 9.921], [1.077, 1.322, 9.921], [5.922, 0.331, 9.921], [4.307, 5.289, 9.921], [1.615, 4.297, 9.921], [6.46, 3.306, 9.921], [4.845, 8.264, 9.921], [2.153, 7.272, 9.921], [6.998, 6.281, 9.921], [5.383, 11.239, 9.921], [2.692, 10.247, 9.921], [0.0, 9.256, 9.921], [3.23, 13.222, 9.921], [0.538, 12.231, 9.921], [5.383, 1.983, 7.0], [2.692, 0.992, 7.0], [0.0, 0.0, 7.0], [5.922, 4.958, 7.0], [3.23, 3.967, 7.0], [0.538, 2.975, 7.0], [6.46, 7.934, 7.0], [3.768, 6.942, 7.0], [1.077, 5.95, 7.0], [6.998, 10.908, 7.0], [4.307, 9.917, 7.0], [1.615, 8.925, 7.0], [4.845, 12.892, 7.0], [2.153, 11.9, 7.0]]}, "structure_after_dft": {"cell_A": [[7.537, 0.0, 0.0], [0.0, 13.884, 0.0], [0.0, 0.0, 31.487]], "symbols": ["Ge", "Ge", "Se", "Se", "Ge", "Ge", "Se", "Se", "Ge", "Ge", "Se", "Se", "Ge", "Ge", "Se", "Se", "Ge", "Ge", "Se", "Se", "Ge", "Ge", "Se", "Se", "Cd", "Cd", "Cd", "Cd", "Cd", "Cd", "Cd", "Cd", "Cd", "Cd", "Cd", "Cd", "Cd", "Cd", "Cd", "Cd", "Cd", "Cd", "Cd", "Cd", "Cd", "Cd", "Cd", "Cd", "Cd", "Cd", "Cd", "Cd", "Cd", "Cd", "Cd", "Cd", "Cd", "Cd", "Cd", "Cd", "Cd", "Cd", "Cd", "Cd", "Cd", "Cd", "Cd", "Cd", "Cd", "Cd", "Cd", "Cd", "Cd", "Cd", "Cd", "Cd", "Cd", "Cd", "Cd", "Cd", "Cd", "Cd", "Cd", "Cd", "Cd", "Cd", "Cd", "Cd", "Cd", "Cd", "Cd", "Cd", "Cd", "Cd"], "positions_A": [[4.577, 5.31, 21.652], [6.454, 7.581, 24.333], [4.572, 5.879, 24.168], [6.447, 8.15, 21.823], [4.547, 9.853, 21.635], [6.429, 12.231, 24.304], [4.554, 10.512, 24.118], [6.44, 12.776, 21.804], [4.581, 14.536, 21.619], [6.465, 16.857, 24.3], [4.57, 15.14, 24.114], [6.464, 17.441, 21.803], [8.357, 5.268, 21.637], [10.217, 7.593, 24.346], [8.338, 5.875, 24.133], [10.2, 8.148, 21.851], [8.32, 9.905, 21.656], [10.212, 12.231, 24.284], [8.321, 10.518, 24.145], [10.22, 12.786, 21.776], [8.328, 14.516, 21.609], [10.225, 16.846, 24.302], [8.342, 15.14, 24.12], [10.239, 17.434, 21.795], [5.376, 1.994, 18.654], [2.691, 1.014, 18.412], [0.004, 0.027, 18.547], [5.907, 4.98, 18.451], [3.213, 3.972, 18.582], [0.523, 2.998, 18.395], [6.452, 7.956, 18.642], [3.756, 6.958, 18.503], [1.063, 5.973, 18.732], [7.013, 10.93, 18.487], [4.312, 9.959, 18.659], [1.62, 8.941, 18.446], [4.856, 12.903, 18.381], [2.163, 11.936, 18.614], [3.768, 2.314, 15.655], [1.077, 1.322, 15.655], [5.922, 0.331, 15.655], [4.307, 5.289, 15.655], [1.615, 4.297, 15.655], [6.46, 3.306, 15.655], [4.845, 8.264, 15.655], [2.153, 7.272, 15.655], [6.998, 6.281, 15.655], [5.383, 11.239, 15.655], [2.692, 10.247, 15.655], [0.0, 9.256, 15.655], [3.23, 13.222, 15.655], [0.538, 12.231, 15.655], [5.383, 1.983, 12.852], [2.692, 0.992, 12.852], [0.0, 0.0, 12.852], [5.922, 4.958, 12.852], [3.23, 3.967, 12.852], [0.538, 2.975, 12.852], [6.46, 7.934, 12.852], [3.768, 6.942, 12.852], [1.077, 5.95, 12.852], [6.998, 10.908, 12.852], [4.307, 9.917, 12.852], [1.615, 8.925, 12.852], [4.845, 12.892, 12.852], [2.153, 11.9, 12.852], [3.768, 2.314, 10.066], [1.077, 1.322, 10.066], [5.922, 0.331, 10.066], [4.307, 5.289, 10.066], [1.615, 4.297, 10.066], [6.46, 3.306, 10.066], [4.845, 8.264, 10.066], [2.153, 7.272, 10.066], [6.998, 6.281, 10.066], [5.383, 11.239, 10.066], [2.692, 10.247, 10.066], [0.0, 9.256, 10.066], [3.23, 13.222, 10.066], [0.538, 12.231, 10.066], [5.383, 1.983, 7.227], [2.692, 0.992, 7.227], [0.0, 0.0, 7.227], [5.922, 4.958, 7.227], [3.23, 3.967, 7.227], [0.538, 2.975, 7.227], [6.46, 7.934, 7.227], [3.768, 6.942, 7.227], [1.077, 5.95, 7.227], [6.998, 10.908, 7.227], [4.307, 9.917, 7.227], [1.615, 8.925, 7.227], [4.845, 12.892, 7.227], [2.153, 11.9, 7.227]]}}], "run_times": ["starting structure from the learned potential PET-MAD, 2 runs (80 to 94 atoms): 45 to 66 s each on 16 vCPUs (AMD EPYC).", "r²SCAN+rVV10 relaxation in our DFT code, 2 runs (80 to 94 atoms): 1,750 to 2,219 s each on 16 vCPUs (AMD EPYC).", "r²SCAN+rVV10 single point in our DFT code, 2 runs (80 to 94 atoms): 163 to 353 s each on 60 vCPUs (Intel Xeon).", "r²SCAN+rVV10 single points on the whole and its two parts in our DFT code, 2 runs (80 to 94 atoms): 564 to 1,164 s each on 16 vCPUs (AMD EPYC, Intel Xeon)."]}